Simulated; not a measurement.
{"formula": "La2AuAl", "space_group": "P2_1/m", "property": "plasma frequency and Fermi velocity", "method": {"name": "r²SCAN", "program": "The DFT code and BoltzTraP2 26.3.1", "known_error": "In our tests on 28 metals, its plasma frequencies missed the measured ones by 13% in the median and were mostly too high, most of all in the magnets Fe and FeSn, at 1.7 and 2.6 times the measured."}, "notes": ["BoltzTraP2 interpolated the bands from 1872 irreducible k-points. The sums over the Fermi surface are at 300 K, without spin–orbit coupling. The plasma frequency is Drude's, unscreened. All electrons are taken to have one mean free path λ, which isn't calculated. Correlations that make electrons heavier are left out."], "values": {"plasma_frequency_eV": 2.34, "rms_fermi_velocity_1e5_m_per_s": 3.04, "resistivity_times_mean_free_path_1e-16_ohm_m2": 30.5, "lowest_plasma_frequency_eV": 2.07, "highest_plasma_frequency_eV": 2.66, "resistivity_times_mean_free_path_along_best_axis_1e-16_ohm_m2": 25.1, "resistivity_times_mean_free_path_along_worst_axis_1e-16_ohm_m2": 37.9}, "structure": {"cell": {"a": 5.779, "b": 4.532, "c": 8.87, "beta": 100.17}, "sites": [["La", "2e", 0.2156, 0.25, 0.4318], ["La", "2e", 0.7236, 0.25, 0.9201], ["Au", "2e", 0.1653, 0.25, 0.7893], ["Al", "2e", 0.6676, 0.25, 0.2773]], "relaxed_in": "r²SCAN", "starting_structure": "a calculated one from the Alexandria database"}, "ground_state": {"method": "r²SCAN", "program": "dft", "energy_above_hull_meV_per_atom": 67, "magnetic_order": "none"}, "notes_on_the_results": {"notes": ["The plasma frequency is 2.66 eV along b, 2.23 at 11° from the normal to the bc plane and 2.07 at 11° from c, with a root mean square of 2.34. On their own k-mesh, these sums have 0.65 states per eV and atom at the Fermi level.", "The resistivity times λ is 25.1 × 10⁻¹⁶ Ω m² along b, 31.0 at 4° from a and 37.9 at 4° from the normal to the ab plane, with a harmonic mean of 30.5."]}, "run_times": {"this_property": ["r²SCAN single point with band energies, 7 runs (8 atoms, 210 k-points): from 10 s (bands at 95 k-points) to 36 s (bands at 1,872 k-points) on 16 vCPUs (Intel Xeon), summing to 2.1 min.", "BoltzTraP2, band interpolation and Boltzmann transport, 4 runs (8 atoms): from 2 s (7 bands, 260 irreducible k-points) to 15 s (7 bands, 1,872 irreducible k-points) on 4 vCPUs (Intel Xeon), summing to 25 s.", "Together these used 35 vCPU-minutes."]}}